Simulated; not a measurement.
{"formula": "La2CrSbO7", "space_group": "Imma", "property": "phonon spectrum", "method": {"name": "harmonic phonons by finite displacements in r²SCAN+U", "program": "The DFT code for the forces and phonopy 4.13 for the interpolation, with our own scripts for the force constants and sums", "known_error": "In our tests of r²SCAN on magnetic insulators, mostly with a U, the highest optical frequency at Γ, without any longitudinal shift, was typically 1% from the measured one and at worst 35% (17 crystals), and the entropy, which lacks the spins' part, up to 22% too low (4)."}, "notes": ["The force constants are from frozen waves at 5 distinct wavevectors, on a superlattice that is at least 14 Å across.", "The LO–TO splitting is from Born charges and ε∞ found by perturbation theory with PBEsol+U, on the crystal as relaxed in PBEsol+U, with a U of 2.8 eV on Cr, so the longitudinal modes and the highest frequency are less sure than the rest.", "The sums over the modes are given whether or not the crystal survives to each temperature, and leave out anharmonicity, thermal expansion and the spins' part.", "An instability between the calculated wavevectors could be missed, as could a weak one to a uniform strain.", "The Debye temperature is that of a Debye spectrum with the same mean frequency, and can lie far from the usual one, which rests on the sound waves.", "The dispersion's lines are in the reciprocal axes of the conventional cell, and run from Γ up to the wave that doubles the primitive cell. A point with * is interpolated, which is least sure for the lowest branches, and can make a real mode imaginary. At ζ = 0 the longitudinal modes have their shift for that direction.", "Wavevectors q are in the reciprocal axes of the conventional cell.", "The values leave out spin–orbit coupling.", "The remaining notes are on the crystal's structure and ground state.", "In our tests on oxides, the gap in r²SCAN with a U missed measured ones by 0.5 eV on average, and was about as often too wide as too narrow.", "r²SCAN+U can choose the wrong magnetic order, or give one to a crystal that really has none."], "caution": "The crystal's structure or ground state is in some doubt; see the notes after the results.", "values": {"has_imaginary_modes": false, "highest_frequency_cm-1": 726, "optical_frequencies_at_gamma_cm-1": [24, 60, 79, 95, 103, 106, 122, 126, 146, 146, 155, 179, 193, 209, 220, 227, 235, 240, 247, 249, 257, 258, 265, 285, 295, 296, 300, 301, 308, 322, 322, 334, 340, 361, 364, 368, 375, 377, 386, 397, 402, 413, 414, 417, 418, 422, 440, 460, 463, 496, 522, 539, 541, 554, 562, 571, 578, 602, 623, 649, 665, 687, 718], "frequencies_at_zone_boundary_cm-1": {"q = (1/2, 0, 1/2)": [34, 69, 74, 78, 81, 110, 116, 117, 140, 143, 145, 150, 165, 170, 182, 183, 196, 196, 225, 227, 238, 239, 240, 241, 266, 272, 277, 278, 291, 292, 303, 311, 315, 327, 336, 348, 359, 370, 377, 377, 392, 396, 404, 407, 409, 414, 417, 425, 426, 436, 487, 494, 524, 535, 539, 545, 550, 565, 569, 587, 622, 623, 665, 682, 695, 721], "q = (0, 0, 1)": [43, 90, 90, 93, 98, 102, 116, 125, 132, 138, 149, 150, 167, 175, 181, 199, 203, 211, 220, 221, 226, 235, 238, 252, 254, 262, 262, 272, 281, 288, 302, 315, 317, 324, 342, 365, 367, 372, 378, 382, 386, 391, 393, 397, 398, 414, 418, 419, 427, 457, 483, 490, 514, 526, 548, 549, 550, 553, 562, 577, 615, 665, 670, 677, 683, 726], "q = (0, 1/2, 1/2)": [62, 67, 76, 80, 85, 106, 106, 121, 136, 137, 142, 144, 174, 183, 184, 186, 190, 198, 211, 228, 232, 239, 243, 259, 266, 271, 273, 277, 288, 293, 301, 303, 314, 320, 340, 361, 366, 370, 383, 384, 386, 394, 398, 400, 407, 409, 417, 417, 427, 449, 472, 485, 523, 532, 534, 544, 561, 564, 577, 606, 614, 617, 649, 667, 714, 722], "q = (1/2, 1/2, 0)": [67, 67, 92, 92, 97, 97, 123, 123, 139, 139, 143, 143, 181, 181, 189, 189, 198, 198, 220, 220, 223, 223, 250, 250, 263, 263, 273, 273, 277, 277, 314, 314, 321, 321, 358, 358, 360, 360, 384, 384, 391, 391, 394, 394, 412, 412, 421, 421, 429, 429, 490, 490, 528, 528, 545, 545, 553, 553, 598, 598, 612, 612, 664, 664, 716, 716]}, "dispersion_cm-1": {"(ζ, 0, 0)": {"ζ = 0": [0, 0, 0, 24, 60, 79, 95, 103, 106, 125, 126, 146, 146, 170, 179, 193, 209, 220, 227, 235, 240, 247, 249, 258, 265, 265, 285, 296, 297, 300, 301, 308, 322, 323, 334, 340, 361, 364, 368, 377, 387, 396, 402, 413, 415, 417, 418, 422, 438, 460, 463, 496, 522, 522, 539, 541, 554, 562, 571, 578, 623, 649, 655, 665, 687, 718], "ζ = 1/2*": [35, 65, 75, 76, 97, 105, 116, 122, 133, 141, 142, 145, 160, 168, 175, 182, 198, 213, 230, 233, 235, 237, 238, 243, 261, 267, 283, 284, 285, 285, 305, 316, 320, 327, 328, 350, 365, 367, 374, 378, 394, 397, 400, 404, 411, 415, 420, 423, 424, 438, 482, 506, 524, 537, 544, 544, 545, 559, 561, 572, 622, 659, 664, 666, 691, 721], "ζ = 1": [43, 90, 90, 93, 98, 102, 116, 125, 132, 138, 149, 150, 167, 175, 181, 199, 203, 211, 220, 221, 226, 235, 238, 252, 254, 262, 262, 272, 281, 288, 302, 315, 317, 324, 342, 365, 367, 372, 378, 382, 386, 391, 393, 397, 398, 414, 418, 419, 427, 457, 483, 490, 514, 526, 548, 549, 550, 553, 562, 577, 615, 665, 670, 677, 683, 726]}, "(0, ζ, 0)": {"ζ = 0": [0, 0, 0, 25, 60, 79, 95, 106, 114, 122, 126, 146, 152, 155, 179, 193, 209, 227, 232, 235, 240, 247, 249, 257, 258, 265, 285, 295, 296, 300, 301, 308, 322, 322, 334, 340, 361, 366, 375, 377, 386, 397, 402, 413, 415, 417, 418, 422, 440, 460, 463, 496, 520, 522, 539, 541, 554, 562, 571, 602, 616, 623, 649, 687, 687, 718], "ζ = 1/2*": [70, 74, 77, 80, 87, 96, 107, 124, 125, 139, 146, 158, 159, 181, 182, 184, 192, 195, 221, 230, 234, 235, 242, 256, 259, 267, 279, 280, 293, 294, 298, 301, 317, 318, 346, 356, 371, 376, 379, 379, 387, 388, 399, 401, 405, 411, 418, 422, 422, 456, 472, 484, 527, 529, 533, 549, 555, 557, 592, 606, 608, 613, 649, 668, 714, 720], "ζ = 1": [43, 90, 90, 93, 98, 102, 116, 125, 132, 138, 149, 150, 167, 175, 181, 199, 203, 211, 220, 221, 226, 235, 238, 252, 254, 262, 262, 272, 281, 288, 302, 315, 317, 324, 342, 365, 367, 372, 378, 382, 386, 391, 393, 397, 398, 414, 418, 419, 427, 457, 483, 490, 514, 526, 548, 549, 550, 553, 562, 577, 615, 665, 670, 677, 683, 726]}, "(0, 0, ζ)": {"ζ = 0": [0, 0, 0, 24, 60, 79, 98, 103, 106, 122, 132, 146, 155, 158, 179, 193, 209, 220, 230, 235, 240, 247, 253, 257, 263, 265, 285, 295, 296, 300, 301, 308, 322, 322, 334, 340, 361, 364, 368, 375, 387, 397, 402, 413, 415, 417, 418, 419, 440, 455, 463, 496, 503, 522, 539, 541, 554, 562, 578, 602, 623, 648, 649, 665, 687, 718], "ζ = 1/2*": [34, 58, 59, 72, 90, 100, 102, 117, 119, 129, 144, 149, 154, 172, 173, 185, 196, 208, 228, 231, 235, 247, 253, 255, 262, 264, 279, 288, 291, 292, 305, 307, 308, 323, 329, 351, 365, 370, 375, 378, 389, 398, 399, 401, 414, 415, 415, 419, 425, 454, 475, 487, 519, 526, 546, 549, 551, 561, 565, 579, 620, 657, 665, 671, 685, 723], "ζ = 1": [43, 90, 90, 93, 98, 102, 116, 125, 132, 138, 149, 150, 167, 175, 181, 199, 203, 211, 220, 221, 226, 235, 238, 252, 254, 262, 262, 272, 281, 288, 302, 315, 317, 324, 342, 365, 367, 372, 378, 382, 386, 391, 393, 397, 398, 414, 418, 419, 427, 457, 483, 490, 514, 526, 548, 549, 550, 553, 562, 577, 615, 665, 670, 677, 683, 726]}}, "density_of_states": {"bin_width_cm-1": 40, "percent_of_modes": [0, 4, 7, 8, 7, 8, 9, 8, 4, 10, 10, 1, 3, 8, 4, 3, 3, 2, 1]}, "mean_frequency_cm-1": 339, "mean_frequency_by_element_cm-1": {"La": 139, "Cr": 278, "Sb": 239, "O": 419}, "debye_temperature_of_the_mean_frequency_K": 651, "widest_gap_cm-1": 0, "zero_point_energy_meV_per_atom": 63.1, "vibrational_free_energy_meV_per_atom": {"50 K": 63, "100 K": 61, "200 K": 52, "298 K": 35, "600 K": -53, "1000 K": -226}, "vibrational_entropy_J_per_K_mol_atoms": {"50 K": 1.3, "100 K": 4.8, "200 K": 12.9, "298 K": 20.0, "600 K": 35.2, "1000 K": 47.4}, "isochoric_heat_capacity_J_per_K_mol_atoms": {"50 K": 2.8, "100 K": 7.8, "200 K": 15.6, "298 K": 19.6, "600 K": 23.3, "1000 K": 24.3}, "isochoric_specific_heat_at_298_K_J_per_g_K": 0.382, "mean_on_site_force_constant_N_per_m": {"La": 220, "Cr": 267, "Sb": 542, "O": 187}, "rms_displacement_along_one_axis_at_298_K_Å": {"La": 0.079, "Cr": 0.059, "Sb": 0.051, "O": 0.075}, "rms_displacement_along_one_axis_at_0_K_Å": {"La": 0.034, "Cr": 0.037, "Sb": 0.028, "O": 0.055}, "rms_displacement_by_axis_at_298_K_Å": {"La": {"a": 0.068, "b": 0.086, "c": 0.081}, "Cr": {"a": 0.06, "b": 0.059, "c": 0.058}, "Sb": {"a": 0.05, "b": 0.051, "c": 0.051}, "O": {"a": 0.074, "b": 0.075, "c": 0.075}}}, "structure": {"cell": {"a": 7.464, "b": 7.478, "c": 10.488}, "sites": [["La", "4a", 0, 0, 0], ["La", "4c", 0.25, 0.25, 0.25], ["Cr", "4d", 0.25, 0.25, 0.75], ["Sb", "4b", 0, 0, 0.5], ["O", "4e", 0, 0.25, 0.1276], ["O", "4e", 0, 0.25, 0.4263], ["O", "4e", 0, 0.25, 0.8315], ["O", "16j", 0.1956, 0.0454, 0.6248]], "relaxed_in": "r²SCAN+U (U = 1 eV on Cr)", "starting_structure": "a guess, made by putting other elements into another crystal's structure, and relaxing or resizing it with learned potentials"}, "ground_state": {"method": "r²SCAN+U", "program": "dft", "energy_above_hull_meV_per_atom": 30, "magnetic_order": "ferromagnetic", "kind_of_order_is_decided_in_this_method": false}, "notes_on_the_results": {"notes": ["The optical frequencies at Γ are without the shift of the longitudinal modes, which takes none above the highest.", "The zone's boundary is listed only where a wave doubles the cell. The softest mode there has 99% of its kinetic energy on La. La moves furthest.", "The spectrum has no gap wider than 6 cm⁻¹.", "The forces are those of its calculated ferromagnetic order at 0 K.", "The remaining notes are on the crystal's structure and ground state.", "The magnetic order is undecided, since the lowest states are too close to rank with confidence.", "The gap depends on the order: in r²SCAN+U and on the same k-points, another state, with opposed spins and no net moment, has a gap that is 0.15 eV wider."]}, "run_times": {"this_property": ["r²SCAN+U single point, 94 runs (spin-polarised): from 25 s (22 atoms, 128 k-points) to 2.3 min (44 atoms, 64 k-points) on 16 vCPUs, summing to 2.3 h.", "PBEsol+U single point, 2 runs (22 atoms, spin-polarised): 13 s (3×3×3 k-mesh) and 31 s (5×5×5 k-mesh) on 4 vCPUs (AMD EPYC).", "PBEsol+U relaxation (22 atoms, 3×3×3 k-mesh, spin-polarised, 6 steps): 14 s on 16 vCPUs (AMD EPYC).", "PBEsol+U single point with band energies, 2 runs (22 atoms, 5×5×5 k-mesh, spin-polarised): 20 s (bands at 23 k-points) and 24 s (bands at 55 k-points) on 16 vCPUs (AMD EPYC).", "PBEsol+U DFPT permittivity and Born charges with their ground state (22 atoms, 4×4×4 k-mesh, further k-points of its own for the field's response, spin-polarised): 63 s on 16 vCPUs (AMD EPYC).", "phonopy, phonon spectrum and thermal properties from given force constants (22 atoms): 12 s on 4 vCPUs (AMD EPYC).", "phonopy, phonon density of states from given force constants (22 atoms): 6 s on 4 vCPUs (AMD EPYC).", "phonopy, phonon dispersion from given force constants (22 atoms): 2 s on 4 vCPUs (AMD EPYC).", "Together these used 37 vCPU-hours."]}}